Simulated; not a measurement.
{"formula": "In2W3O12", "space_group": "Pbcn", "property": "vacancy", "of": {"defect": "W vacancy", "charge": 0}, "method": {"name": "r²SCAN supercell, relaxed in a fixed cell", "program": "dft", "known_error": "In 25 pure metals the vacancy's energy was 0.3 eV from the measured one on average and up to 1.1 eV off, and five vacancies other than O's in compounds with a gap were 0.2 to 1.1 eV too low; no alloy or metallic compound was checked, and of magnetic compounds only two oxides, whose O vacancies were 0.3 and 0.9 eV too high."}, "notes": ["Those differ slightly, which adds to the error of any difference between the runs, and can by itself fail a check.", "Only the neutral defect was calculated, though in a crystal with a gap a charged one may cost less.", "An element's sites are numbered in the order in which the structure lists them.", "The values leave out spin–orbit coupling.", "The remaining notes are on the crystal's structure and ground state.", "In a wide-gap oxide of Ti, V, Nb, Ta, Mo or W, the gap in r²SCAN is typically 0 to 15% below the measured edge of absorption, by our tests."], "values": {"formation_energy_with_its_atom_put_in_its_element_eV": null, "element_as": null, "change_of_net_moment_muB": null}, "structure": {"cell": {"a": 13.412, "b": 9.7, "c": 9.796}, "sites": [["In", "8d", 0.1191, 0.2508, 0.0362], ["W", "4c", 0, 0.5243, 0.25], ["W", "8d", 0.1453, 0.1012, 0.3791], ["O", "8d", 0.0282, 0.175, 0.4184], ["O", "8d", 0.0574, 0.3718, 0.876], ["O", "8d", 0.0924, 0.4181, 0.1742], ["O", "8d", 0.1402, 0.0798, 0.9039], ["O", "8d", 0.1736, 0.1334, 0.2049], ["O", "8d", 0.2372, 0.1749, 0.4866]], "relaxed_in": "r²SCAN", "starting_structure": "a calculated one from the Materials Project"}, "ground_state": {"method": "r²SCAN", "program": "dft", "energy_above_hull_meV_per_atom": 9, "magnetic_order": "none"}, "notes_on_the_results": {"notes": ["Its energy isn't settled. Of the 105 atoms over 5.0 Å away, it moves 1 by more than the 0.5 Å that is allowed. The largest such move is O's 0.59 Å, so the supercell may be too small for it, or the crystal unstable. In a supercell of 136 atoms that repeats every 13.8 Å, the calculation gave 12.76 eV for the vacancy on W2, against bcc W (space group Im-3m). A lone vacancy's energy in this crystal may be very different, so nothing here counts as a value. A learned potential (PET-OMat) gave DFT its first guess. 12 further starting structures for DFT had a new bond or two between the vacancy's anions. One of those gave the lowest form."]}, "run_times": {"this_property": ["The learned potential PET-OMat, relaxations of a supercell with a vacancy (135 atoms, 2 defect positions): 8.5 min on 16 vCPUs (AMD EPYC).", "r²SCAN relaxation in a fixed cell, 21 runs (4 k-points): from 1.9 min (136 atoms, 8 steps) to 9.9 min (135 atoms, spin-polarised, 19 steps) on 16 vCPUs (AMD EPYC), summing to 1.7 h.", "r²SCAN single point, 39 runs: from 13 s (68 atoms, 8 k-points) to 4.2 min (135 atoms, 4 k-points, spin-polarised) on 16 vCPUs (AMD EPYC), summing to 76 min.", "r²SCAN single point, 2 runs (135 atoms, 4 k-points, spin-polarised): 11 to 26 min each on 32 vCPUs (Intel Xeon).", "Together these used 70 vCPU-hours.", "Its runs, timed or not, include those on the perfect crystal, but not any shared ones behind its element's energy."]}}